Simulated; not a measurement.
{"formula": "PrNi2Ge2", "space_group": "I4/mmm", "property": "orbital make-up of the electronic states", "method": {"name": "r²SCAN, with Löwdin's projections of the states", "program": "our DFT code", "known_error": "In our tests on 61 crystals, our DFT code and VASP agreed within 0.05 eV on a centre and 1 point on a share nine times in ten, but another choice of orbitals often changes a share by 10 to 60% of itself, and typically moves a centre by 0.1 eV, or by 0.3 for an early metal's d and 0.7 for a metal's p."}, "notes": ["Our DFT code projects the states on free atoms' orbitals, made orthogonal by Löwdin's method, and our own script averages over energy, so counts and shares are approximate.", "A shell's centre is the mean energy of the middle 80% of its filled states, over all its element's atoms, and its marks are the means around their 10% and 90% points. Its count includes its share of the bonds, so a formally empty shell has one too.", "Energies are from the Fermi level, and states are counted down to −12 eV, or −17 for Pr 5d, Ge 4s and Ge 4p. A shell may have gaps between its marks, so its centre is a mean and needn't be a level. Weight in a distant band can pull a mark far out, and the centre too.", "Densities of states are of both spins, and are converged to about 5%, except beside narrow peaks and in dips. Those at the Fermi level are averaged over about 0.1 eV, so beside a steep edge they take in its tail.", "The rest of the states lies in shells that aren't named, such as most elements' outer s, or in no orbital, as between the atoms. Most metals' empty p shells aren't projected on, so their neighbours' counts and shares take in part of that weight.", "The d shell of Pr is wide enough to take in part of the neighbours' states, so its weight in the filled states and at the Fermi level can be too high.", "The remaining notes are on the crystal's structure and ground state.", "Pr is calculated as trivalent, with its 4f electrons held in the core, so their moment and levels are left out. Its PAW file is pslibrary's, regenerated with an added f projector that was set by agreement with VASP."], "structure": {"cell": {"a": 4.138, "c": 9.866}, "sites": [["Pr", "2a", 0, 0, 0], ["Ni", "4d", 0, 0.5, 0.25], ["Ge", "4e", 0, 0, 0.3659]], "relaxed_in": "r²SCAN", "starting_structure": "a measured one from the Crystallography Open Database"}, "values": {"filled_shells": {"Pr 5d": {"electrons_per_atom": 2.3, "centre_eV": -2.59, "lower_mark_eV": -8.0, "upper_mark_eV": -0.3}, "Ni 3d": {"electrons_per_atom": 8.9, "centre_eV": -1.94, "lower_mark_eV": -3.3, "upper_mark_eV": -0.7}, "Ge 4s": {"electrons_per_atom": 1.4, "centre_eV": -9.1, "lower_mark_eV": -10.5, "upper_mark_eV": -5.1}, "Ge 4p": {"electrons_per_atom": 3.0, "centre_eV": -3.25, "lower_mark_eV": -5.7, "upper_mark_eV": -0.8}}, "states_at_the_fermi_level_per_eV_per_atom": 0.68, "mean_states_per_eV_per_atom_in_ranges_from_the_fermi_level": {"−1.5 to 0 eV": 0.91, "−0.3 to 0 eV": 0.91, "0 to 0.3 eV": 0.52, "0 to 1.5 eV": 0.34}, "shares_at_the_fermi_level_percent": {"Ni 3d": 50, "Pr 5d": 22, "Ge 4p": 21, "Ge 4s": 2, "the rest": 4}, "states_at_the_fermi_level_per_eV_per_atom_of_its_element": {"Pr 5d": 0.76, "Ni 3d": 0.86, "Ge 4s": 0.042, "Ge 4p": 0.35}}, "ground_state": {"method": "r²SCAN", "program": "our DFT code", "energy_above_hull_meV_per_atom": 0, "magnetic_order_without_4f_moments": "none"}, "notes_on_the_results": {"notes": ["Within 1.5 eV of the Fermi level the density of states, per eV and atom and averaged over about 0.1 eV, is highest (2.54) at the lower end of that range. Within 1.5 eV of the Fermi level it is lowest (0.15) at the upper end of that range."]}, "run_times": {"this_property": ["Our DFT code, r²SCAN single point with density of states (5 atoms, 9×9×9 k-mesh, 17×17×17 k-mesh for the density of states): 30 s on 4 vCPUs (AMD EPYC)."]}}